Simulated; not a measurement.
{"series": "A stack of WSe₂, MoSe₂ and WSe₂, from the bottom", "what_changes": "the stacking", "about": "These values are gathered from the members' own records, and the series may have further members that aren't given here. A pair of members is compared in the methods that have both. The methods disagree on it if two put it in opposite orders, each by more than any stated margin, and it's otherwise too close to tell if one is within that margin. Signs are counted likewise. A percentage is null where the mean size is within the margin. Agreement between methods doesn't show that they're right.", "quantities": [{"quantity": "the potential's step, in mV", "methods_and_checks": ["Plane-wave PAW DFT in VASP, for free-standing layers with static nuclei, each in its method's own structure. Any values in HSE06 or the RPA are instead single points on the r²SCAN+rVV10 structures. Each layer's type of structure is assumed, and it may never have been made in that form. A stacking's letters are its planes' sites from the bottom, with capitals for the anions and a space between layers. A step is the electrostatic potential in the vacuum above less that below. r²SCAN+rVV10's steps are 10% off measured ones in bilayers and 20% in thicker stacks, for BN and dichalcogenides. It puts MoS₂'s above those of WS₂, MoSe₂ and WSe₂, where the one study of all four puts it lowest. Binding energies and gaps weren't checked against measurements. "], "members": [{"member": "WSe₂, MoSe₂ and WSe₂, as AbA BaB AbA", "r²SCAN+rVV10": 0.0, "LDA": 0.0, "HSE06-D3(BJ)": 0.0}, {"member": "WSe₂, MoSe₂ and WSe₂, as AbA BcB AbA", "r²SCAN+rVV10": 0.0, "LDA": 0.0, "HSE06-D3(BJ)": 0.0}, {"member": "WSe₂, MoSe₂ and WSe₂, as AbA BcB CaC", "r²SCAN+rVV10": -96.4, "LDA": -135.3, "HSE06-D3(BJ)": -91.4}, {"member": "WSe₂, MoSe₂ and WSe₂, as AbA BcB CbC", "r²SCAN+rVV10": -48.8, "LDA": -67.6, "HSE06-D3(BJ)": -46.3}, {"member": "WSe₂, MoSe₂ and WSe₂, as AbA CaC AbA", "r²SCAN+rVV10": 0.0, "LDA": 0.0, "HSE06-D3(BJ)": 0.0}, {"member": "WSe₂, MoSe₂ and WSe₂, as AbA CaC AcA", "r²SCAN+rVV10": 47.9, "LDA": 67.0, "HSE06-D3(BJ)": 45.5}], "agreement": {"margin": 2.0, "all methods": {"on_each_member's_sign": {"agree": 3, "disagree": 0, "too_close_to_tell": 3}, "on_each_pair's_order": {"agree": 12, "disagree": 0, "too_close_to_tell": 3}}, "LDA against r²SCAN+rVV10": {"on_each_member's_sign": {"agree": 3, "disagree": 0, "too_close_to_tell": 3}, "on_each_pair's_order": {"agree": 12, "disagree": 0, "too_close_to_tell": 3}, "mean_difference": -6.43, "mean_absolute_difference_as_percent_of_the_mean_size": 39.8, "mean_absolute_difference_in_changes_between_members_as_percent_of_their_mean_size": 39.9}, "HSE06-D3(BJ) against r²SCAN+rVV10": {"on_each_member's_sign": {"agree": 3, "disagree": 0, "too_close_to_tell": 3}, "on_each_pair's_order": {"agree": 12, "disagree": 0, "too_close_to_tell": 3}, "mean_difference": 0.85, "mean_absolute_difference_as_percent_of_the_mean_size": 5.1, "mean_absolute_difference_in_changes_between_members_as_percent_of_their_mean_size": 5.1}}}, {"quantity": "the binding energy per interface, in meV/Å²"}, {"quantity": "the gap, in eV", "methods_and_checks": ["Plane-wave PAW DFT in VASP, for free-standing layers with static nuclei, each in its method's own structure. Any values in HSE06 or the RPA are instead single points on the r²SCAN+rVV10 structures. Each layer's type of structure is assumed, and it may never have been made in that form. A stacking's letters are its planes' sites from the bottom, with capitals for the anions and a space between layers. A step is the electrostatic potential in the vacuum above less that below. r²SCAN+rVV10's steps are 10% off measured ones in bilayers and 20% in thicker stacks, for BN and dichalcogenides. It puts MoS₂'s above those of WS₂, MoSe₂ and WSe₂, where the one study of all four puts it lowest. Binding energies and gaps weren't checked against measurements. "], "members": [{"member": "WSe₂, MoSe₂ and WSe₂, as AbA BaB AbA", "r²SCAN+rVV10": 1.233, "LDA": 0.99, "HSE06": 1.611}, {"member": "WSe₂, MoSe₂ and WSe₂, as AbA BcB AbA", "r²SCAN+rVV10": 1.234, "LDA": 1.037, "HSE06": 1.612}, {"member": "WSe₂, MoSe₂ and WSe₂, as AbA BcB CaC", "r²SCAN+rVV10": 1.218, "LDA": 1.018, "HSE06": 1.598}, {"member": "WSe₂, MoSe₂ and WSe₂, as AbA BcB CbC", "r²SCAN+rVV10": 1.233, "LDA": 1.013, "HSE06": 1.611}, {"member": "WSe₂, MoSe₂ and WSe₂, as AbA CaC AbA", "r²SCAN+rVV10": 1.205, "LDA": 1.012, "HSE06": 1.586}, {"member": "WSe₂, MoSe₂ and WSe₂, as AbA CaC AcA", "r²SCAN+rVV10": 1.218, "LDA": 0.996, "HSE06": 1.597}], "agreement": {"margin": 0.01, "all methods": {"on_each_member's_sign": {"agree": 6, "disagree": 0}, "on_each_pair's_order": {"agree": 4, "disagree": 4, "too_close_to_tell": 7}}, "LDA against r²SCAN+rVV10": {"on_each_member's_sign": {"agree": 6, "disagree": 0}, "on_each_pair's_order": {"agree": 4, "disagree": 3, "too_close_to_tell": 8}, "mean_difference": -0.213, "mean_absolute_difference_as_percent_of_the_mean_size": 17.4, "mean_absolute_difference_in_changes_between_members_as_percent_of_their_mean_size": 168.3}, "HSE06 against r²SCAN+rVV10": {"on_each_member's_sign": {"agree": 6, "disagree": 0}, "on_each_pair's_order": {"agree": 11, "disagree": 0, "too_close_to_tell": 4}, "mean_difference": 0.379, "mean_absolute_difference_as_percent_of_the_mean_size": 31.0, "mean_absolute_difference_in_changes_between_members_as_percent_of_their_mean_size": 10.7}}}]}